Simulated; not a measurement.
{"film": "amorphous In–Ga–Zn oxide (In:Ga:Zn = 2:1:3)", "defect": "one added H", "series": "Added H atoms in amorphous In–Ga–Zn oxide (In:Ga:Zn = 2:1:3), from site to site", "method": "Plane-wave PAW DFT in our DFT code, at the one k-point (¼, ¼, ¼) and at the film's own fixed lattice. r²SCAN found the structures, with the middle of a smooth cutoff at 330 eV in the searches and then at 540 eV. HSE06, DD-PBE0 and HISS are single points at those structures, at 510 eV. DD-PBE0 has 1/ε∞ = 0.26 of exact exchange, by the film's calculated ε∞, and HISS is a double range-separated hybrid. An even number of electrons was relaxed without spin, and then tested for a lower magnetic state in r²SCAN, but in the hybrids only at saddles with a narrow gap. \"HSE06, relaxed\" is no single point, but has each structure converged again in HSE06. At each charge DFT relaxed starting structures about the site, and for a full shell that stayed there a learned potential proposed more. The lowest form at the site was taken, which needn't be the lowest in the cell. Where hops were searched, it then settled, step by step, into any lower minimum that it reaches with its electrons kept, either over less than 0.2 eV or, if that minimum is no hop away, by a way no higher than its lowest hop. Values are for the settled form unless they say otherwise. H was searched throughout one sphere, of radius 3.5 Å about an O, so its forms lie at different places. At +1 it's a hydroxyl. At −1 it was searched as H⁻ on metal, and separately as a hydroxyl beside two electrons that metals trap within 4.2 Å of the H, and a level takes the lower of those in each method unless it says otherwise. That second search mostly began by drawing two metals together as the O between them made way. It had no learned potential, hops or settling, so how fast its form arises is unknown, and charge 0 wasn't started from it. A formation energy has the Fermi level at the conduction edge, counts O from ½O₂ and H from ½H₂ at rest, and has Kumagai and Oba's correction for a charge's images. A level (q/q′) is the Fermi level at which those charges tie. Levels are counted from the same method's conduction edge in the perfect cell, with its atoms at rest, so a negative one is in the gap and a positive one in the band. That edge is at Γ, from a 2×2×2 mesh. Electrons that spread over more than a quarter of the atoms are the band's, and give no value. Atoms' shares and charges, lengths and harmonic wavenumbers are r²SCAN's. A free energy adds the ideal gas and three modes for each atom that comes or goes, and no other change in the film's vibrations or edges. To see whether the glass itself had relaxed, each full shell's form was undone, with any missing O put back in the best of up to 25 holes. A form one hop away wasn't, and may include such a gain. It's the end of one of the lowest few hops, and others may end lower. In, Ga and Zn count as bonded to O within 2.65, 2.35 and 2.5 Å, and to H within 2.45, 2.2 and 2.25. A bond to O is broken or made if it passes that by 0.15 Å on both sides. Coordinates are in Å from the O, the vacant site, the H or the middle of two H.", "film's_making": "The film is modelled by 7 cubic, periodic and stoichiometric cells of 162 atoms, with no surface and no hydrogen of their own. A learned potential cooled each from a melt, at 10 K/ps from 1,900 to 700 K, at no pressure. 3 more of this film's cells were dropped for beginning to crystallise. r²SCAN relaxed the cells to zero pressure, though a cube keeps a shear stress of about 1 GPa, and aged them: it put a vacancy (neutral, and +2) or a proton at each O, or a hydride beside each metal atom, relaxed, undid that and relaxed again, and kept any form that was over 0.04 eV lower with no O–O or metal–metal bond. A wider search can still find lower ones. A sputtered or ALD film isn't made so, and its structure may differ.", "known_errors": "At 34 sites r²SCAN's search was repeated with twice the effort and another seed. Of their 60 forms, 49 kept their energy within 0.05 eV. Seven came out lower, by up to 0.4 eV (about 30% of r²SCAN's gap), and four higher, by up to 0.75. Forms in five compositions were relaxed again in cells eight times as large, in r²SCAN at the lower cutoff and with no new search. Some bare vacancies then gave their electrons to the band, and fell by 0.4 to 1.5 eV (30% of r²SCAN's gap or more), so the small cell can hold forms that a film wouldn't. They were all three neutral ones whose filled level lay within 0.3 eV of the conduction edge, three of 13 from there to 0.7, and seven of nine at +1 within 0.6, but none of 13 deeper forms. With electrons kept at the defect, 39 levels moved by 0.05 eV (root mean square; 4% of that gap), and 81 formation energies by 0.06, but 20 others, in which more than five atoms move over 0.5 Å, by 0.18 (15%). At the same structures, 16 r²SCAN levels differed in VASP by 0.04 eV, and 40 formation energies by 0.07 (root mean squares; 3 and 5% of the gap). From each method's conduction edge, 29 levels lay on average 0.57 eV higher in r²SCAN than in the RPA with G₀W₀'s edge, and 0.40 higher in HSE06 (19 and 14% of G₀W₀'s gap). DD-PBE0's and HISS's differed from the RPA's by 2 and 5% of it (root mean squares), though their gaps are 17% wider. Those tests were made before the hydroxyl was searched at −1. With about twice the starts its energy stayed within 0.05 eV at 17 of 24 sites, fell at six, by up to 0.3 eV (about 25% of r²SCAN's gap), and rose at one, by 0.4. A site then also starts from the whole cell's other minima, which lowered about one in eight, by a median of 0.3 eV and up to 1.2. Others may be missed by as much. In cells eight times as large, 20 forms with two electrons trapped beside one H were relaxed again too. Five of the nine whose filled level lay over r²SCAN's conduction edge or within 0.3 eV of it gave them to the band, but none of 11 deeper ones. With their electrons kept, their levels moved by 0.05 eV (root mean square; 3% of r²SCAN's gap). With the hydroxyl, 13 r²SCAN levels differed in VASP by 0.02 eV (2% of the gap), and 11 lay on average 0.57 eV over the RPA's, HSE06's 0.36 over, DD-PBE0's 0.04 under and HISS's 0.06 over (19, 12, 1 and 2% of G₀W₀'s gap). The correction for images puts its whole charge at the H, which by a model of two point charges lowers its level by about 0.02 eV.", "lab_check": "We found no measured thermodynamic level or formation energy of this defect in an amorphous film, so those and their trends with composition are unchecked. r²SCAN and HSE06 make H a shallow donor in crystalline ZnO, In₂O₃ and β-Ga₂O₃, as H or muonium is observed to be, while DD-PBE0 and HISS put its (+1/−1) level 0.3 eV under β-Ga₂O₃'s conduction edge. In dense amorphous InGaZnO₄ each method makes the lowest H⁺ stabler than the lowest H⁻ up to the conduction edge, in all eight cells, and in HSE06 no neutral atom was stable at any of 58 sites, as measured carriers and muons imply. A hydroxyl beside two trapped electrons, which was searched after that check, is stabler than the cell's lowest H⁺ at the edge in one of them in DD-PBE0 and HISS, and in none in r²SCAN or HSE06. With no bar set, H⁻'s filled level there (at the 50 or so sites where it stood out from the valence band) was on average 27% shallower in HSE06 than a measured state that grows with H but may be OH's, and 3 to 6% deeper in HISS and DD-PBE0. Five of hydrogen's harmonic wavenumbers in crystalline ZnO and In₂O₃ were 5.3% from measured ones in r²SCAN (root mean square, with the stretches' anharmonicity taken out), which just misses our bar of 5%. HSE06's gap of amorphous InGaZnO₄ is 21% under measured ones, and DD-PBE0's and HISS's are 8 to 9% over.", "cell": {"atoms": "In24 Ga12 Zn36 O90", "side_Å": 12.69, "film's_density_g/cm³": 6.06}, "site": "cell 3, site 121, an O that was chosen at random, apart from its cell's others", "cell's_gap_eV": {"r²SCAN": 1.1, "HSE06": 2.27, "DD-PBE0": 3.06, "HISS": 3.16, "HSE06, relaxed": 2.33}, "calculated_static_permittivity_in_the_correction": 14.4, "charges": [{"charge": "+1", "starting_structures": "62, of which 10 went to another place or bonding", "hydrogen_is": "a hydroxyl", "hydrogen": [{"nearest_O_Å": 0.973, "next_O_Å": 2.18, "between_those_O_Å": 2.89, "nearest_O's_metals": "In at 2.12 Å (4 O), In at 2.32 Å (5 O), In at 2.60 Å (6 O)", "Bader_charge_e": 0.58}], "from_the_chosen_site_Å": 3.28, "film's_change": {"furthest_move": "O by 0.48 Å"}, "atoms_within_3.5_Å_xyz": "H 0.00 0.00 0.00; O 0.01 0.95 0.21; O 1.57 -1.48 0.35; In -0.27 1.87 -1.68; O -0.95 -0.94 -2.22; In 2.27 0.33 1.33; In -1.09 1.24 2.23; Zn 0.30 -2.65 1.16; O 0.75 0.47 2.86; Zn -1.57 -2.41 -1.18; O -2.73 0.25 1.55; Zn 0.79 -0.76 -3.04; O 1.28 1.14 -2.81; O -1.25 -2.24 2.28", "H's_wavenumbers_cm⁻¹": [3631, 969, 612], "formation_energy_eV": {"r²SCAN": -0.71, "HSE06": -0.53, "DD-PBE0": -0.19, "HISS": -0.2, "HSE06, relaxed": -0.49}, "of_which_the_images'_correction_in_r²SCAN_eV": 0.1, "to_add_for_a_free_energy_eV": {"for its H, against 0.05 bar of H₂": {"100 °C": 0.44, "250 °C": 0.56}}}, {"charge": "0", "searched_without": "any start from the hydroxyl beside trapped electrons, which with one electron may be a form too, and the lowest", "starting_structures": "2, of which 1 trapped their charge elsewhere in the film and 1 gave electrons to the conduction band", "no_form": "r²SCAN found none here, and the hybrids weren't tried."}, {"charge": "−1", "searched_as": "H⁻ on metal", "starting_structures": "45, of which 9 went to another place or bonding and 13 gave electrons to the conduction band", "hydrogen_is": "H on metal", "hydrogen": [{"nearest_O_Å": 2.671, "its_metals": "In at 1.92 Å (5 O), In at 1.96 Å (4 O)", "Bader_charge_e": -0.48}], "from_the_chosen_site_Å": 2.85, "film's_change": {"furthest_move": "O by 2.03 Å", "move_over_0.5_Å": "2 O and 1 Zn", "bonds_broken": "1 In–O", "bonds_made": "1 In–O and 1 Zn–O"}, "atoms_within_3.5_Å_xyz": "H 0.00 0.00 0.00; In 1.38 -0.62 1.19; In -1.22 0.63 -1.41; O -2.67 0.17 0.01; O -0.25 -0.49 2.69; O 0.39 0.18 -2.76; O 2.80 -0.46 -0.34; In -2.15 0.21 2.10; O 1.10 -2.78 0.61; O -0.87 2.71 -1.19; O 2.21 1.19 1.95; O 2.24 2.28 -0.92; O -1.80 -1.89 -2.28", "H's_wavenumbers_cm⁻¹": [1456, 718, 491], "highest_filled_Kohn–Sham_level_with_over_8%_on_H,_where_near_or_over_the_valence_edge_eV": {"HSE06": -2.08, "DD-PBE0": -2.86, "HISS": -2.92, "HSE06, relaxed": -2.12}, "formation_energy_eV": {"r²SCAN": 1.08, "HSE06": 1.03, "DD-PBE0": 0.69, "HISS": 0.77, "HSE06, relaxed": 1.0}, "of_which_the_images'_correction_in_r²SCAN_eV": 0.1, "a_lower_form_one_hop_away": {"hop": "H moves among the metals", "barrier_in_r²SCAN_eV": 1.39, "formation_energy_eV": {"r²SCAN": 0.73, "HSE06": 0.65, "DD-PBE0": 0.3, "HISS": 0.32, "HSE06, relaxed": 0.62}}, "to_add_for_a_free_energy_eV": {"for its H, against 0.05 bar of H₂": {"100 °C": 0.28}}}, {"charge": "−1", "searched_as": "a hydroxyl beside two trapped electrons", "starting_structures": "96, of which 59 gave electrons to the conduction band, 21 went to another place or bonding and 2 trapped their charge elsewhere in the film", "hydrogen_is": "a hydroxyl", "hydrogen": [{"nearest_O_Å": 0.967, "next_O_Å": 2.35, "between_those_O_Å": 2.91, "nearest_O's_metals": "In at 2.20 Å (6 O), In at 2.20 Å (5 O), In at 2.48 Å (4 O)", "Bader_charge_e": 0.55}], "trapped_electrons": {"of_the_highest_filled_level": "Ga with 3 O has 20% (and gains 0.69 e), In with 4 O has 14% (and gains 0.47 e)", "closest_of_those_metals": "Ga–In at 2.67 Å, against 3.35 in the perfect film"}, "from_the_chosen_site_Å": 3.12, "film's_change": {"furthest_move": "O by 2.06 Å", "move_over_0.5_Å": "2 O and 1 Zn", "bonds_broken": "1 Ga–O", "bonds_made": "1 In–O and 1 Zn–O"}, "atoms_within_3.5_Å_xyz": "H 0.00 0.00 0.00; O 0.14 0.91 0.28; O 1.54 -1.59 0.79; In 1.94 0.53 1.49; In -0.90 1.91 -1.37; O -1.36 -0.67 -2.10; Zn -0.06 -2.50 1.37; In -1.62 1.25 2.00; O -2.46 1.51 -0.01; Zn -1.90 -2.11 -0.96; Zn 0.37 -0.49 -2.94; O 0.79 1.40 -2.62; O 0.30 0.69 2.98; O 2.17 -1.07 -2.19; Ga 2.36 -2.18 -0.73; O 3.24 0.76 -0.14", "H's_wavenumbers_cm⁻¹": [3723, 862, 563], "trapped_electrons'_Kohn–Sham_level_eV": {"r²SCAN": -0.45, "HSE06": -1.1, "DD-PBE0": -1.84, "HISS": -1.66, "HSE06, relaxed": -1.14}, "formation_energy_eV": {"r²SCAN": 0.78, "HSE06": 0.73, "DD-PBE0": 0.4, "HISS": 0.63, "HSE06, relaxed": 0.7}, "of_which_the_images'_correction_in_r²SCAN_eV": 0.08, "to_add_for_a_free_energy_eV": {"for its H, against 0.05 bar of H₂": {"100 °C": 0.43}}, "relaxed_at_+1,_in_r²SCAN_at_the_lower_cutoff": {"over_the_form_given_at_+1_eV": 0.99, "film's_furthest_atom_from_its_first_place_Å": 1.7}}], "level_(+1/−1)_from_the_conduction_edge_eV": {"r²SCAN": 0.75, "HSE06": 0.63, "DD-PBE0": 0.29, "HISS": 0.41, "HSE06, relaxed": 0.59}, "that_level_with_each_form_at_−1_eV": {"searched as H⁻ on metal": {"r²SCAN": 0.9, "HSE06": 0.78, "DD-PBE0": 0.44, "HISS": 0.48, "HSE06, relaxed": 0.74}, "searched as a hydroxyl beside two trapped electrons": {"r²SCAN": 0.75, "HSE06": 0.63, "DD-PBE0": 0.29, "HISS": 0.41, "HSE06, relaxed": 0.59}}, "that_level_with_the_lower_forms_one_hop_away_eV": {"r²SCAN": 0.72, "HSE06": 0.59, "DD-PBE0": 0.25, "HISS": 0.26, "HSE06, relaxed": 0.56}, "stable_charge_at_the_conduction_edge,_before_any_hop": {"r²SCAN": "+1", "HSE06": "+1", "DD-PBE0": "+1", "HISS": "+1", "HSE06, relaxed": "+1"}, "those_methods_agree_on_it": true, "notes": ["In the first form at −1, the film doesn't go back once the defect is undone, but in r²SCAN stays 0.49 eV over where it began.", "In the second form at −1, the film doesn't go back once the defect is undone, but in r²SCAN stays 1.08 eV over where it began."], "note_on_the_runs": "A run of rough relaxations has up to four, with the time of all and the steps of the longest.", "run_times": ["rough r²SCAN relaxations of a search, in our DFT code, 59 runs (162 to 163 atoms): 60 to 2,429 s each on 4 vCPUs (AMD EPYC, Intel Xeon).", "relaxations with a learned potential, and not DFT, 2 runs (163 atoms): 7 s each on one shared H100.", "r²SCAN relaxation and single point, in our DFT code, 6 runs (162 to 163 atoms): 152 to 941 s each on 8 vCPUs (AMD EPYC, Intel Xeon).", "single points in HSE06, DD-PBE0, HISS, with the search for lower states, in our DFT code, 4 runs (162 to 163 atoms): 47 to 67 s each on one H100.", "HSE06 relaxation and single point, in our DFT code, 4 runs (162 to 163 atoms): 24 to 40 s each on one H100.", "r²SCAN force constants by finite differences, in our DFT code, 3 runs (163 atoms): 262 to 733 s each on 8 vCPUs (Intel Xeon).", "the molecule H₂ in each method, in our DFT code (2 atoms): 46 s on one H200.", "single points in r²SCAN, HSE06, DD-PBE0, HISS, with the search for lower states, in our DFT code (162 atoms): 111 s on one H100.", "single points in HSE06, with the search for lower states, in our DFT code (162 atoms): 37 s on one H100."]}